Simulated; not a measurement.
{"material": "amorphous C₆₇H₂₄Si₉ at 2.157 g/cm³", "family": "covalent amorphous films", "design": {"base": "C", "second": "H", "second_percent": 24, "third": "Si", "third_percent": 9, "fourth": null, "fourth_percent": 0, "packing": 79}, "nominal_atomic_percent": {"C": 67.0, "H": 24.0, "Si": 9.0}, "method": "One cell of this glass, which learned potentials quenched from the melt and DFT then relaxed. One cell's values scatter about the glass's. Springs hindered gas molecules from forming while it was hot, and where there is Si they also hinder any O from bonding to C or H. The density is an input. So fast a quench leaves far more dangling bonds than a real film has, and the composition may really crystallise or unmix. VASP then calculated the cells in r²SCAN+rVV10 at one k-point, without spin. A cell counts as relaxed if no force is over 0.15 eV/Å. A learned potential proposes how the ions follow a strain or a field, and directions in which it slides are pinned. That can leave one cell's modulus a fifth too high. The moduli are Voigt's averages, an upper bound. Neighbours are counted within 0.4 Å of the sum of their covalent radii but not across four-membered rings, and their means are over the atoms other than hydrogen. The mean bond length averages each kind of bond's median, and leaves out bonds to hydrogen. The formation energy is from the elements' crystals and molecules, whose runs had their own cutoff and k-meshes, with no correction. The electrons' responses are plain r²SCAN's. The spectrum is of independent electrons on a finer mesh, with the empty bands raised by HSE06's shift. The index is at 633 nm, from ε∞ in a finite field, with that spectrum's dispersion. A defect's absorption can pull a cell's index below √ε∞.", "check_against_measurements": {"summary": "Against measurements on deposited films, at their measured densities, this method's mean error, and its root-mean-square error in a change, were: Young's modulus 15% high and 31% (9 cases, and 4 with no value); index 31% high and 76% (10 cases, and 7 with no value); dielectric constant κ 4% low and 23% (13 cases, and 1 with no value). Over amorphous materials of all sorts, they were 1% high and 2% for 50 bond lengths, and 1% high and 13% for 53 coordination numbers. The index did no better than predicting no change. No formation energy or thermal conductivity was compared.", "properties": {"Young's modulus": {"bar": "missed, with an error in a change of 31%, against a bar of 22% and 143% for predicting no change", "least_change_taken_as_resolved": "37%"}, "dielectric constant κ": {"bar": "missed, with an error in a change of 23%, against a bar of 15% and 40% for predicting no change", "least_change_taken_as_resolved": "27%"}, "mean bond length": {"bar": "missed, with an error in a change of 2.7% among films, against a bar of 2% and 22% for predicting no change", "least_change_taken_as_resolved": "4%"}, "mean coordination number": {"bar": "missed, with an error in a change of 13% (15% among films), against a bar of 10% and 69% for predicting no change", "least_change_taken_as_resolved": "17%"}}, "failed": {"refractive index": "an error in a change of 76%, against a bar of 3.5% and 18% for predicting no change"}}, "atoms_in_the_cell": {"C": 82, "H": 30, "Si": 11}, "density_g_per_cm3": 2.157, "youngs_modulus_gpa": 164.53, "mean_coordination": 3.355, "mean_bond_length_angstrom": 1.579, "formation_energy_ev_per_atom": 0.339, "pressure_gpa": 5.283, "bulk_modulus_gpa": 117.528, "shear_modulus_gpa": 64.946, "failures": [], "structure_from_the_learned_potential": {"cubic_cell_side_angstrom": 10.064, "positions_angstrom": {"C": [[2.964, 4.023, 4.123], [8.721, 4.178, 2.698], [4.767, 9.371, 0.28], [8.824, 3.19, 5.122], [1.584, 4.421, 7.045], [1.285, 9.951, 7.701], [7.153, 7.122, 6.108], [5.082, 0.335, 5.516], [1.517, 2.628, 8.936], [4.114, 2.815, 0.556], [6.64, 7.995, 0.943], [2.039, 0.927, 5.781], [7.27, 2.452, 6.977], [1.051, 3.875, 5.887], [2.644, 5.404, 7.07], [9.162, 7.143, 2.994], [0.104, 4.204, 0.603], [3.513, 2.633, 1.796], [0.686, 3.509, 3.579], [3.673, 3.619, 2.899], [3.872, 8.283, 2.952], [7.731, 4.54, 8.789], [1.688, 7.897, 6.416], [8.334, 6.538, 4.034], [6.014, 6.554, 5.62], [9.32, 3.526, 3.747], [0.381, 4.78, 9.278], [9.711, 6.059, 9.063], [4.488, 4.168, 0.283], [0.676, 0.5, 5.611], [4.706, 6.868, 6.147], [1.37, 8.364, 7.762], [3.551, 7.155, 5.121], [9.633, 6.345, 1.86], [2.506, 10.007, 9.945], [6.106, 9.282, 0.438], [9.812, 3.321, 6.055], [5.004, 4.09, 3.06], [4.444, 0.574, 2.5], [2.863, 1.246, 4.73], [9.371, 8.525, 2.97], [4.58, 9.456, 3.266], [2.331, 1.119, 3.445], [9.311, 0.027, 9.588], [5.622, 9.58, 4.316], [9.507, 8.94, 0.433], [6.104, 5.707, 4.513], [3.048, 5.814, 8.296], [3.506, 5.833, 5.904], [0.776, 7.223, 5.615], [4.308, 1.568, 5.043], [4.831, 7.967, 7.259], [7.334, 4.561, 2.839], [1.586, 3.835, 4.527], [2.558, 0.582, 7.123], [4.308, 1.737, 9.556], [8.379, 6.917, 5.405], [0.121, 0.144, 6.839], [5.506, 6.247, 9.725], [6.246, 3.803, 2.468], [7.478, 3.059, 5.773], [1.032, 3.979, 8.401], [6.253, 2.741, 8.051], [7.251, 5.666, 3.722], [5.384, 4.777, 9.544], [5.522, 6.905, 1.079], [1.006, 0.662, 3.273], [8.25, 5.736, 9.122], [9.034, 9.536, 4.048], [5.042, 4.883, 4.219], [5.548, 1.747, 8.657], [3.84, 4.792, 4.91], [0.444, 0.396, 2.008], [3.313, 1.324, 2.389], [9.558, 7.1, 6.094], [3.65, 7.142, 3.681], [9.796, 9.304, 1.795], [0.2, 0.275, 4.335], [3.836, 0.328, 9.935], [9.514, 4.992, 1.716], [6.278, 4.205, 8.47], [2.806, 8.362, 5.583]], "H": [[1.862, 2.843, 9.952], [7.351, 8.076, 1.755], [1.067, 3.4, 2.583], [6.032, 8.62, 4.611], [3.698, 3.169, 7.308], [4.343, 2.32, 5.825], [5.716, 6.219, 1.892], [1.083, 3.903, 0.996], [2.592, 5.345, 9.155], [5.751, 0.756, 8.262], [5.365, 1.049, 2.167], [5.947, 0.68, 6.087], [6.384, 2.987, 1.772], [8.405, 3.706, 8.643], [8.276, 0.147, 3.635], [8.042, 1.745, 7.293], [3.983, 4.864, 0.947], [6.049, 4.786, 7.557], [4.813, 2.021, 4.199], [6.668, 3.633, 5.342], [6.435, 0.107, 3.889], [1.056, 7.005, 4.592], [8.635, 9.102, 4.956], [0.694, 1.093, 1.222], [9.522, 3.2, 7.084], [9.624, 3.261, 0.496], [3.346, 6.249, 3.149], [2.374, 8.829, 4.702], [6.804, 0.019, 0.214], [8.707, 0.787, 0.035]], "Si": [[4.194, 7.099, 8.729], [9.744, 7.488, 7.848], [7.101, 7.117, 9.395], [8.724, 9.589, 7.821], [6.756, 8.281, 7.48], [3.911, 9.425, 6.555], [0.145, 7.253, 0.367], [3.092, 2.114, 8.109], [3.973, 7.937, 1.144], [2.183, 8.14, 9.635], [0.992, 0.809, 9.246]]}}, "structure_relaxed_by_dft": {"cubic_cell_side_angstrom": 10.064, "positions_angstrom": {"C": [[2.957, 4.026, 4.114], [8.726, 4.178, 2.657], [4.739, 9.347, 0.279], [8.798, 3.185, 5.086], [1.551, 4.443, 7.017], [1.325, 9.931, 7.685], [7.173, 7.067, 6.158], [5.127, 0.331, 5.513], [1.507, 2.651, 8.913], [4.107, 2.782, 0.54], [6.545, 7.926, 1.039], [2.066, 0.948, 5.781], [7.313, 2.446, 6.984], [1.029, 3.894, 5.853], [2.634, 5.397, 7.067], [9.167, 7.169, 3.01], [0.178, 4.252, 0.609], [3.52, 2.601, 1.792], [0.675, 3.482, 3.552], [3.679, 3.618, 2.879], [3.848, 8.287, 2.965], [7.742, 4.554, 8.774], [1.721, 7.905, 6.395], [8.309, 6.565, 4.034], [6.029, 6.5, 5.654], [9.303, 3.494, 3.706], [0.366, 4.798, 9.26], [9.703, 6.085, 9.068], [4.458, 4.137, 0.25], [0.69, 0.54, 5.617], [4.721, 6.848, 6.154], [1.403, 8.33, 7.766], [3.557, 7.153, 5.119], [9.648, 6.37, 1.88], [2.486, 10.004, 9.936], [6.071, 9.237, 0.514], [9.775, 3.385, 6.025], [5.001, 4.091, 3.038], [4.505, 0.567, 2.534], [2.898, 1.257, 4.728], [9.357, 8.555, 2.987], [4.59, 9.426, 3.292], [2.361, 1.081, 3.443], [9.282, 0.066, 9.583], [5.64, 9.522, 4.336], [9.385, 8.966, 0.471], [6.131, 5.651, 4.554], [3.046, 5.784, 8.296], [3.515, 5.829, 5.906], [0.793, 7.28, 5.568], [4.35, 1.563, 5.042], [4.864, 7.96, 7.264], [7.334, 4.585, 2.788], [1.572, 3.834, 4.5], [2.581, 0.577, 7.119], [4.3, 1.718, 9.528], [8.368, 6.946, 5.402], [0.141, 0.181, 6.858], [5.476, 6.218, 9.725], [6.253, 3.815, 2.436], [7.462, 2.998, 5.736], [0.998, 3.991, 8.37], [6.272, 2.71, 8.058], [7.262, 5.659, 3.727], [5.364, 4.743, 9.526], [5.393, 6.843, 1.084], [1.013, 0.681, 3.264], [8.245, 5.749, 9.141], [9.018, 9.59, 4.051], [5.049, 4.866, 4.216], [5.565, 1.718, 8.662], [3.838, 4.78, 4.912], [0.392, 0.46, 2.01], [3.36, 1.287, 2.391], [9.579, 7.167, 6.053], [3.642, 7.13, 3.689], [9.75, 9.346, 1.798], [0.203, 0.311, 4.344], [3.829, 0.317, 9.917], [9.526, 5.01, 1.706], [6.286, 4.184, 8.47], [2.847, 8.386, 5.583]], "H": [[1.856, 2.856, 9.936], [7.208, 7.976, 1.899], [1.05, 3.36, 2.551], [6.009, 8.552, 4.664], [3.688, 3.173, 7.276], [4.376, 2.299, 5.846], [5.558, 6.127, 1.88], [1.208, 4.105, 0.976], [2.571, 5.328, 9.155], [5.764, 0.716, 8.276], [5.442, 1.022, 2.219], [6.006, 0.669, 6.074], [6.398, 2.984, 1.751], [8.451, 3.761, 8.555], [8.284, 0.218, 3.603], [8.185, 1.898, 7.355], [3.955, 4.826, 0.927], [6.034, 4.737, 7.54], [4.858, 2.036, 4.206], [6.6, 3.458, 5.263], [6.483, 10.064, 3.889], [1.076, 7.068, 4.539], [8.59, 9.185, 4.962], [0.55, 1.205, 1.238], [9.467, 3.358, 7.055], [9.809, 3.244, 0.568], [3.372, 6.221, 3.157], [2.445, 8.87, 4.702], [6.809, 10.019, 0.341], [8.65, 0.847, 10.038]], "Si": [[4.195, 7.068, 8.703], [9.76, 7.484, 7.83], [7.077, 7.101, 9.489], [8.733, 9.555, 7.844], [6.786, 8.242, 7.532], [3.961, 9.432, 6.566], [0.129, 7.311, 0.387], [3.083, 2.124, 8.093], [3.9, 7.951, 1.158], [2.184, 8.138, 9.61], [0.962, 0.818, 9.248]]}}, "run_times": ["melt and quenches on learned NEPs in LAMMPS, and an anneal on PET-MAD-S 1.6, 6 runs (117 to 124 atoms): 13,818 to 15,142 s each on 4 vCPUs (AMD EPYC).", "r²SCAN+rVV10 relaxation in VASP, 6 runs (117 to 124 atoms): 324 to 646 s each on 16 vCPUs (AMD EPYC, Intel Xeon).", "r²SCAN response to a field in VASP, with no result, 3 runs: 66 to 2,781 s each on 16 vCPUs (AMD EPYC).", "r²SCAN+rVV10 elastic constants in VASP, 6 runs (117 to 124 atoms): 696 to 1,193 s each on 16 vCPUs (AMD EPYC, Intel Xeon).", "HSE06 levels in VASP, 4 runs (118 to 124 atoms): 102 to 565 s each on 16 vCPUs (AMD EPYC, Intel Xeon).", "r²SCAN optical spectrum in VASP, 4 runs (118 to 124 atoms): 327 to 564 s each on 16 vCPUs (AMD EPYC, Intel Xeon).", "r²SCAN response to a field in VASP (124 atoms): 2,025 s on 16 vCPUs (AMD EPYC).", "r²SCAN+rVV10 force constants in VASP (124 atoms): 1,034 s on 16 vCPUs (AMD EPYC)."]}